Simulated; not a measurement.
{"formula": "Ba2PdBi5", "space_group": "I4mm", "property": "plasma frequency and Fermi velocity", "method": {"name": "r²SCAN+rVV10", "program": "The DFT code and BoltzTraP2 26.3.1", "known_error": "In our tests on 28 metals, its plasma frequencies missed the measured ones by 13% in the median and were mostly too high, most of all in the magnets Fe and FeSn, at 1.7 and 2.6 times the measured."}, "notes": ["BoltzTraP2 interpolated the bands from 180 irreducible k-points. The sums over the Fermi surface are at 300 K, without spin–orbit coupling. The plasma frequency is Drude's, unscreened. All electrons are taken to have one mean free path λ, which isn't calculated. Correlations that make electrons heavier are left out."], "values": {"plasma_frequency_eV": 3.77, "rms_fermi_velocity_1e5_m_per_s": 6.72, "resistivity_times_mean_free_path_1e-16_ohm_m2": 25.0, "lowest_plasma_frequency_eV": 3.04, "highest_plasma_frequency_eV": 4.08, "resistivity_times_mean_free_path_along_best_axis_1e-16_ohm_m2": 21.8, "resistivity_times_mean_free_path_along_worst_axis_1e-16_ohm_m2": 35.2}, "structure": {"cell": {"a": 7.129, "c": 10.737}, "sites": [["Ba", "4b", 0, 0.5, 0], ["Pd", "2a", 0, 0, 0.1782], ["Bi", "2a", 0, 0, 0.4531], ["Bi", "8c", 0.2369, 0.2369, 0.7479]], "relaxed_in": "r²SCAN+rVV10", "starting_structure": "a calculated one from the Alexandria database"}, "ground_state": {"method": "r²SCAN+rVV10", "program": "dft", "energy_above_hull_meV_per_atom": 112, "magnetic_order": "none"}, "notes_on_the_results": {"notes": ["The plasma frequency is 4.08 eV in the ab plane and 3.04 along c, with a root mean square of 3.77. On their own k-mesh, these sums have 0.41 states per eV and atom at the Fermi level.", "The resistivity times λ is 21.8 × 10⁻¹⁶ Ω m² in the ab plane and 35.2 along c, with a harmonic mean of 25.0."]}, "run_times": {"this_property": ["r²SCAN+rVV10 single point with band energies (8 atoms, 200 k-points, bands at 40 k-points): 39 s on 4 vCPUs (Intel Xeon).", "r²SCAN+rVV10 single point with band energies, 4 runs (8 atoms, 200 k-points): from 20 s (bands at 75 k-points) to 82 s (bands at 320 k-points) on 16 vCPUs (Intel Xeon), summing to 3.1 min.", "BoltzTraP2, band interpolation and Boltzmann transport, 3 runs (8 atoms, 6 bands): from 6 s (75 irreducible k-points) to 8 s (40 irreducible k-points) on 4 vCPUs (AMD EPYC), summing to 20 s.", "Together these used 53 vCPU-minutes."]}}